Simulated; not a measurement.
{"formula": "RhBiSb", "space_group": "P2_1/c", "property": "electric field gradients and quadrupole couplings", "method": {"name": "r²SCAN", "program": "dft", "known_error": "In our tests on 74 crystals, 83 quadrupole couplings of various elements lay typically 10% from the measured ones, and within 25% four times in five, though small ones can be far off."}, "notes": ["The gradients are for atoms at rest. Vzz is the tensor's principal value of largest size. A coupling is the size of eQVzz/h, for the isotope's tabulated quadrupole moment Q (Stone, IAEA, INDC(NDS)-0833, 2021, and for Bi arXiv:2503.19488). The gradients are calculated with harder PAW data than usual, which can change the gradients at elements other than Bi by about a tenth.", "Spin–orbit coupling is left out, which can move the gradients at and beside Bi and Sb. In our tests it moved some heavy elements' by next to nothing, and Bi's in Bi₂Se₃ by over half."], "caution": "Some of these results are doubtful; see the notes after them.", "structure": {"cell": {"a": 6.809, "b": 6.727, "c": 6.867, "beta": 116.28}, "sites": [["Rh", "4e", 0.2188, 0.0071, 0.2106], ["Bi", "4e", 0.3497, 0.6383, 0.1307], ["Sb", "4e", 0.1527, 0.1404, 0.831]], "relaxed_in": "r²SCAN", "starting_structure": "a calculated one, made by putting other elements into a structure from the Materials Project or the Crystallography Open Database and relaxing it with the learned potential PET-OMat"}, "values": {"sites": {"Rh": {"Vzz_1e21_V_per_m2": 3.71, "asymmetry": 0.84}, "Bi": {"Vzz_1e21_V_per_m2": -27.1, "asymmetry": 0.52, "Vzz_axis": "towards a neighbouring Rh", "isotope": "209Bi", "quadrupole_coupling_size_MHz": 276, "highest_NQR_line_MHz": 45.0}, "Sb": {"Vzz_1e21_V_per_m2": -20.8, "asymmetry": 0.57, "isotope": "121Sb", "quadrupole_coupling_size_MHz": 273, "highest_NQR_line_MHz": 77.7}}}, "ground_state": {"method": "r²SCAN", "program": "dft", "energy_above_hull_meV_per_atom": 0, "magnetic_order": "none"}, "notes_on_the_results": {"notes": ["By Löwdin's projections, Bi's p orbital along the axis of Vzz holds 1.12 electrons, and the two across it 1.02 each on average. These counts move charge from anions to cations, so they compare only between sites with like neighbours, and to about 0.03 electron. In our tests an imbalance of under 0.2 electron followed the gradient poorly.", "At Rh and Sb, a coarser mesh of k-points may change the gradient by up to a quarter, or by 0.04 × 10²¹ V/m² where it is small.", "Where the asymmetry is near 1, Vzz's sign and axis say little.", "The remaining notes are on the crystal's structure and ground state.", "Spin–orbit coupling takes the ground state's density of states at the Fermi level from 0.09 to 0.07 per eV per atom."]}, "run_times": {"this_property": ["r²SCAN single point with electric field gradients, 2 runs (12 atoms, 800 eV cutoff): 37 s (300 k-points) and 89 s (672 k-points) on 16 vCPUs (AMD EPYC).", "r²SCAN single point (12 atoms, 300 k-points): 24 s on 16 vCPUs (AMD EPYC).", "Together these used 40 vCPU-minutes."]}}